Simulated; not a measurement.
{"formula": "Ta2O5", "space_group": "C2/c", "property": "a dopant's or impurity's charge states, levels and formation energy", "of": {"defect": "interstitial Si"}, "series": ["Guests between the atoms in Ta2O5 (C2/c)", "Si between the atoms in different crystals"], "results": {"r²SCAN": {"method": {"name": "r²SCAN supercell at one k-point, searched from several starting structures in PBEsol, corrected for its size, and set against HSE06's band edges, with the energies of the states that are stable or nearly so from a larger supercell of 168 atoms", "program": "VASP 6.6.1 for the supercells and the alignment of the band edges, and our DFT code for the host's permittivities, gap in HSE06 and competing phases, with our own scripts for the search, the relaxations and the size correction", "known_error": "As it's run here, against 10 measured levels of interstitials (all in Si or Ge), this method was 0.08 eV off on average, or 7% of the gap (18% at worst), where guessing mid-gap is 27% off. Any that it didn't find in the gap (2) count as at its edge. That passed our mark. The tests of the method as it's run here weren't blind: the calculation, and our rules for which values count, were refined after results on those cases had been seen, though nothing was fitted to them. Formation energies were checked only for 8 interstitial 3d metals in Si, and were 0.43 eV (16%) from measured ones on average, and mostly too low.", "formation_energies": "They are VASP's, all lowered by 0.07 eV, which is our DFT code's difference from it on single points at a charge of +4, each with its own elements. That is because VASP's PAW files here are lighter."}, "values": {"host_band_gap_in_HSE06_eV": 4.74, "stable_charges": [4, 3, 2], "further_charges_may_be_stable": true, "transition_levels": [{"charges": "+4/+3", "rests_on": "the carrier's orbital in the distorted cell without it, which avoids self-interaction", "above_valence_band_eV": 3.75, "below_conduction_band_eV": 0.99, "kind": "electron localised at the defect"}, {"charges": "+3/+2", "above_valence_band_eV": null, "below_conduction_band_eV": null}], "formation_energy_with_fermi_level_at_valence_band_top_eV": {"+4": -13.19, "+3": -9.44, "+2": null}, "formation_energy_with_fermi_level_in_mid_gap_eV": -3.71, "growth_for_these_energies": {"favours_the_defect": "most", "chemical_potentials_from_elements_at_0_K_eV": {"Si": -0.85}, "in_equilibrium_with": ["solid Ta₅Si₃ from the Materials Project", "solid SiO₂ from the Materials Project"]}, "unpaired_electrons": {"+4": 0, "+3": 1}, "capture_of_a_carrier": {"charge_before": 3, "captures": "hole", "zero_phonon_line_eV": 3.75, "relaxation_energy_eV": 0.89, "mean_phonon_energy_meV": 79, "huang_rhys_factor": 11.2, "classical_barrier_to_nonradiative_capture_eV": 2.31, "emission_peak_if_radiative_eV": 2.86, "emission_width_at_300_K_eV": 0.65}}, "bader_charges": {"method": "Bader's partition of r²SCAN's density in our DFT code, on VASP's structures and spins, in units of e. They are usually much smaller than formal charges.", "by_the_cell's_charge": {"+4": {"guest": 3.33, "nearest_neighbours": [{"element": "O", "count": 6, "mean_charge": -1.41, "in_the_perfect_crystal": -1.19}]}}}, "second_code": {"method": "Our DFT code repeated the stable states in r²SCAN as single points on VASP's structures and spins, with its own PAW files and its own energies of the elements. It then searched each for a lower electronic state, with the spin free and the atoms held. The structures, the band edges, any change in a larger supercell and any hydrogen-like estimate are taken from the first calculation, so those aren't checked. For a localised carrier only the closed shell at its structure was repeated, since its energy is taken from that.", "levels_above_valence_band": {"(+4/+3)": {"VASP_eV": 3.75, "dft_eV": 3.77, "difference_as_percent_of_the_gap": 0.4}}, "formation_energy_from_the_elements_in_mid_gap": {"VASP_eV": -4.49, "dft_eV": -4.57, "difference_as_percent": -1.6}, "search_by_charge": {"+4": "It found no state more than 0.05 eV lower."}}}, "HSE06": {"method": {"name": "HSE06 supercell at one k-point, with the atoms relaxed from where r²SCAN left them after a search in PBEsol, and corrected for its size, with r²SCAN's changes of energy in a larger supercell of 168 atoms", "program": "Our DFT code, after the semilocal runs in VASP 6.6.1, with our own scripts for the search, the relaxations and the size correction", "known_error": "As it's run here, against 9 measured levels of interstitials (all in Si or Ge), this method was 0.13 eV off on average, or 12% of the gap (28% at worst), where guessing mid-gap is 26% off. Any that it didn't find in the gap (2) count as at its edge. That missed our pass mark, since it lacked over a fifth of the levels. It gave no value for 1 more. The tests of the method as it's run here weren't blind: the calculation, and our rules for which values count, were refined after results on those cases had been seen, though nothing was fitted to them."}, "values": {"host_band_gap_eV": 4.75, "stable_charges": null, "transition_levels": [{"charges": "+4/+3", "above_valence_band_eV": 3.97, "below_conduction_band_eV": 0.78}, {"charges": "+3/+2", "above_valence_band_eV": null, "below_conduction_band_eV": null}, {"charges": "+2/+1", "above_valence_band_eV": null, "below_conduction_band_eV": null}, {"charges": "+1/0", "above_valence_band_eV": null, "below_conduction_band_eV": null}], "capture_of_a_carrier": {"charge_before": 3, "captures": "hole", "zero_phonon_line_eV": 3.97, "relaxation_energy_eV": 1.01, "mean_phonon_energy_meV": 81, "huang_rhys_factor": 12.5, "classical_barrier_to_nonradiative_capture_eV": 2.17, "emission_peak_if_radiative_eV": 2.96, "emission_width_at_300_K_eV": 0.7}}}, "DD-RSH-CAM": {"method": {"name": "DD-RSH-CAM supercell at one k-point, with the atoms relaxed from where r²SCAN left them after a search in PBEsol, and corrected for its size, with r²SCAN's changes of energy in a larger supercell of 168 atoms", "program": "Our DFT code, after the semilocal runs in VASP 6.6.1, with our own scripts for the search, the relaxations and the size correction", "known_error": "As it's run here, against 9 measured levels of interstitials (all in Si or Ge), this method was 0.23 eV off on average, or 20% of the gap (54% at worst), and mostly too high, where guessing mid-gap is 26% off. Any that it didn't find in the gap (2) count as at its edge. That missed our pass mark, since it lacked over a fifth of the levels. It gave no value for 1 more. The tests of the method as it's run here weren't blind: the calculation, and our rules for which values count, were refined after results on those cases had been seen, though nothing was fitted to them."}, "values": {"host_band_gap_eV": 5.64, "stable_charges": null, "transition_levels": [{"charges": "+4/+3", "above_valence_band_eV": 4.54, "below_conduction_band_eV": 1.1}, {"charges": "+3/+1", "above_valence_band_eV": null, "below_conduction_band_eV": null}, {"charges": "+1/0", "above_valence_band_eV": null, "below_conduction_band_eV": null}], "capture_of_a_carrier": {"charge_before": 3, "captures": "hole", "zero_phonon_line_eV": 4.54, "relaxation_energy_eV": 1.15, "mean_phonon_energy_meV": 82, "huang_rhys_factor": 13.9, "classical_barrier_to_nonradiative_capture_eV": 2.5, "emission_peak_if_radiative_eV": 3.39, "emission_width_at_300_K_eV": 0.76}}}}, "agreement": "This defect has no settled list of stable charges in HSE06 or DD-RSH-CAM, so the functionals aren't compared on those, or on whether it has donor or acceptor levels. The one level that can be compared is (+4/+3): r²SCAN, HSE06 and DD-RSH-CAM put it 79%, 84% and 80% of the way up their gaps, and differ by 5% of the gap. Levels that aren't settled in r²SCAN, HSE06 and DD-RSH-CAM are left out of this comparison, and may differ more. These results aren't independent: the hybrids start from r²SCAN's structures and spins, or from each other's, and try no other charge, and r²SCAN takes HSE06's band edges.", "formation_energy_from_the_elements_in_mid_gap": {"about": "The guest comes from its element at 0 K, and any atom that it replaces returns to its own, so no compound limits their chemical potentials. The Fermi level is in the middle of HSE06's gap, and each method has its own lowest charge there. The elements have r²SCAN's structures and magnetic orders in each method, but for weak moments and moves worth under 0.05 eV, and any change that r²SCAN found in a larger supercell is added in each. Unless it's noted otherwise, the r²SCAN and rev-vdW-DF2 values are VASP's, shifted by our DFT code's difference from it on single points in r²SCAN. The HSE06 value comes from the same code and supercells as its levels, with no dispersion forces. The rev-vdW-DF2 value comes from single points in VASP on r²SCAN's structures and spins, at each charge within 0.5 eV of the lowest in r²SCAN. HSE06's and rev-vdW-DF2's formation energies haven't been checked against measurements.", "r²SCAN": {"program": "VASP, shifted towards our DFT code", "charge": 4, "energy_eV": -4.57}, "HSE06": {"program": "our DFT code", "charge": 4, "energy_eV": -4.79, "by_charge_with_fermi_level_at_valence_band_top_eV": {"+4": -14.29, "+3": -10.32}}, "rev-vdW-DF2": {"program": "VASP, shifted towards our DFT code", "charge": 4, "energy_eV": -4.23}, "agreement": {"on_the_sign": "they agree", "spread_eV": 0.56, "spread_as_percent_of_the_mean_size": 12}}, "explaining_quantities": {"about": "These are for the first supercell, and the charges that came out stable, except those whose energy is only an estimate. Each functional relaxes from the last one's structure, and stops once it's predicted to gain under 8 meV more (16 in r²SCAN, after its first step), so distances may be a few hundredths of an Å off its own minimum, or still the last one's. One k-point can split bonds that should be equal, by as much as 6% for a soft centre in a narrow gap, and so a splitting of that size doesn't show a real distortion. A guest's move off its site may be false too. Orbitals are Kohn–Sham ones at the supercell's one k-point, which misses the band edges, and count from that functional's own valence-band top with no correction for the cell's charge, so they aren't transition levels. The nearest atoms needn't all be bonded.", "host_band_edges_on_r²SCAN's_structure_with_the_mean_potentials_aligned": {"r²SCAN": {"valence_band_top_eV": 0.0, "conduction_band_bottom_eV": 3.63}, "HSE06": {"valence_band_top_eV": -0.72, "conduction_band_bottom_eV": 4.02}}, "host_static_permittivity_in_r²SCAN_principal_values": [20.1, 29.1, 47.3], "r²SCAN": {"moments_and_shares": "within VASP's atomic spheres", "by_charge": {"+4": {"nearest_atoms_Å": {"O": [1.74, 1.76, 1.77, 1.79, 1.88, 1.91]}, "largest_move_of_a_host_atom_Å": 0.39, "the_cell's_moment_μB": 0, "highest_filled_orbital": {"eV": -0.15, "percent_on_the_guest": 0}, "lowest_empty_orbital": {"eV": 3.7, "percent_on_the_guest": 1}}, "+3": {"nearest_atoms_Å": {"O": [1.74, 1.75, 1.78, 1.79, 1.83, 1.96]}, "largest_move_of_a_host_atom_Å": 0.4, "percent_of_the_trapped_carrier_on_the_guest": 1}}}, "HSE06": {"moments_and_shares": "Hirshfeld's and Voronoi's, in our DFT code", "by_charge": {"+4": {"is_settled": false, "nearest_atoms_Å": {"O": [1.75, 1.76, 1.77, 1.77, 1.86, 1.91]}, "largest_move_of_a_host_atom_Å": 0.39, "the_cell's_moment_μB": 0, "highest_filled_orbital": {"eV": -0.16, "percent_on_the_guest": 0}, "lowest_empty_orbital": {"eV": 4.83, "percent_on_the_guest": 1}}, "+3": {"is_settled": false, "nearest_atoms_Å": {"O": [1.74, 1.76, 1.78, 1.8, 1.81, 1.96]}, "largest_move_of_a_host_atom_Å": 0.42, "the_cell's_moment_μB": 1, "moment_on_the_guest_μB": 0.01, "highest_filled_orbital": {"eV": 3.61, "percent_on_the_guest": 1}, "lowest_empty_orbital": {"eV": 4.84, "percent_on_the_guest": 0}}}}, "DD-RSH-CAM": {"moments_and_shares": "Hirshfeld's and Voronoi's, in our DFT code", "by_charge": {"+4": {"is_settled": false, "nearest_atoms_Å": {"O": [1.74, 1.75, 1.76, 1.77, 1.84, 1.89]}, "largest_move_of_a_host_atom_Å": 0.42, "the_cell's_moment_μB": 0, "highest_filled_orbital": {"eV": -0.17, "percent_on_the_guest": 0}, "lowest_empty_orbital": {"eV": 5.74, "percent_on_the_guest": 0}}, "+3": {"is_settled": false, "nearest_atoms_Å": {"O": [1.72, 1.74, 1.76, 1.78, 1.79, 1.94]}, "largest_move_of_a_host_atom_Å": 0.47, "the_cell's_moment_μB": 1, "moment_on_the_guest_μB": 0.01, "highest_filled_orbital": {"eV": 3.71, "percent_on_the_guest": 1}, "lowest_empty_orbital": {"eV": 5.73, "percent_on_the_guest": 0}}}}}, "structure": {"host": {"relaxed_in": "r²SCAN", "relaxed_by": "our DFT code", "cell": {"a": 12.823, "b": 4.867, "c": 5.535, "beta": 103.8}, "sites": [["Ta", "8f", 0.1403, 0.2463, 0.2657], ["O", "4e", 0, 0.1033, 0.25], ["O", "8f", 0.1103, 0.4453, 0.9752], ["O", "8f", 0.2049, 0.0705, 0.6276]], "starting_structure": "a calculated one from the Open Quantum Materials Database"}, "defect_in_r²SCAN": {"supercell_vectors_Å": [[6.411, -7.301, 0.028], [-7.755, -2.434, 5.341], [-5.068, -7.301, -5.397]], "the_16_nearest_atoms_from_the_guest_by_charge_Å": {"+4": [["O", 0.27, -0.7, 1.57], ["O", -1.55, -0.72, -0.42], ["O", -0.63, 1.55, 0.58], ["O", 0.93, -1.35, -0.71], ["O", -0.03, 0.61, -1.78], ["O", 1.72, 0.82, 0.02], ["Ta", 1.88, 0.04, -2.11], ["Ta", 1.13, -2.62, 0.75], ["Ta", -1.9, 0.02, -2.3], ["Ta", 1.17, 2.66, 0.78], ["O", -0.69, -3.11, 0.65], ["Ta", 0.43, 0.09, 3.38], ["O", 1.41, 1.65, 2.68], ["Ta", -2.44, 2.42, 0.5], ["O", 2.86, -1.53, 1.29], ["Ta", -2.49, -2.43, 0.56]], "+3": [["O", -1.53, -0.72, -0.39], ["O", 0.28, -0.68, 1.58], ["O", -0.63, 1.56, 0.59], ["O", 0.95, -1.35, -0.7], ["O", 0.02, 0.64, -1.71], ["O", 1.78, 0.84, 0.05], ["Ta", 1.88, 0.07, -2.09], ["Ta", 1.12, -2.6, 0.77], ["Ta", -1.89, 0.08, -2.28], ["Ta", 1.17, 2.66, 0.79], ["O", -0.7, -3.1, 0.65], ["Ta", 0.41, 0.09, 3.4], ["O", 1.41, 1.66, 2.68], ["Ta", -2.49, -2.38, 0.54], ["Ta", -2.44, 2.44, 0.49], ["O", 2.86, -1.52, 1.3]]}}}, "notes": {"on all the methods": ["Charges from +4 to 0 were calculated, in a supercell of 70 atoms whose images lie 9.7 Å apart. There, at one mean-value k-point, away from Γ, VASP relaxed 53 defect structures with PBEsol, and then, with r²SCAN, the best at each charge that the defect held. A relaxation stops, often at its first step in the second functional, once it is predicted to gain under 4 meV more in the first or 8 meV in the second (16 after its first step), and that gain is counted. One that runs out of steps may have up to 50 meV left. The size correction (after Kumagai and Oba) uses a static permittivity of 20 to 47 by axis. Of the structures in PBEsol, 12 began from random places, at a charge of +4, and one of these came to no usable end. Where PBEsol left other forms near the best there, the lowest few were relaxed in r²SCAN too. Last, four in PBEsol began from the best structure of a nearby charge. That stage found no clearly lower state that is counted. Since the first supercell's size can decide between close structures, one more of them, at a charge of +4, was relaxed in r²SCAN in a larger one too. No clearly lower state came of that.", "Only its likeliest places and some random ones were calculated, so a lower one may have been missed.", "A guest that takes a host atom's site, and leaves that atom between the others, can count as this defect too, but the search often misses such forms. The values aren't compared with those of the two as separate defects, which may cost less.", "Only the nearest neighbours are listed, so longer bonds may be left out.", "Every value leaves out spin–orbit coupling, which in r²SCAN narrows the host's gap by 0.03 eV (1%).", "The host was relaxed with its symmetry kept. On a coarser k-mesh that both codes took, VASP's gap with the supercell's PAW files differs from our DFT code's in HSE06 by −0.093 eV (−2.0%), and in DD-RSH-CAM by −0.162 eV (−2.9%). The conduction-band bottom is set by our DFT code's gap, so depths below it from VASP's cells would change by as much against VASP's own.", "DD-RSH-CAM's share of exact exchange comes from the electronic permittivity in r²SCAN, and wasn't made self-consistent. Fitted to the screening in the random-phase approximation on r²SCAN's bands, its inverse range is 1.43 Å⁻¹.", "The search can still miss a lower structure. In 91 settled defects of a random sample, twelve further random starting structures at each charge that they held lowered the least energy at some Fermi level by over 0.1 eV in 11, in r²SCAN's first supercell. The median of those falls was 0.4 eV (17% of the gap), and the largest 1.9 eV. Counting unstable charges too, 27 of 424 states fell by over 0.1 eV. This record's values include no such further random structures.", "To scale any error here, 0.1 eV is 2.1% of this crystal's gap in HSE06. The tests and other runs of ours that the methods' notes cite mostly used earlier builds of the programs."], "on r²SCAN": ["Aligned by the mean electrostatic potential, HSE06's valence-band top lies 0.72 eV below r²SCAN's, and its conduction-band bottom 0.39 eV above r²SCAN's, whose gap is 3.63 eV with the supercell's settings. Unless it is said below, a deep level stays put while those edges move, so its depth changes by that edge's shift.", "With r²SCAN, VASP also relaxed the states that are stable or nearly so in a larger supercell, of 168 atoms whose images lie 12.8 Å apart, and corrected them likewise. That changed their energies by +0.26 eV at +4 and +0.09 eV at +3 with the electron trapped. The results include those changes, while the structures are the first cell's. Any other charge takes the change of the nearest one that was repeated without a trapped carrier. Counting from the valence-band top, the first cell alone gave (+4/+3) at 3.92 eV; (+3/+2) not settled; (+2/+1) not settled; (+1/0) not settled. A still larger cell might move (+4/+3) and the formation energy by up to as much again, either way.", "At the level (+4/+3) the electron is localised on a single Ta (one with 6 O neighbours). Its energy is taken from the orbital that it fills, in the distorted cell with that orbital empty, since r²SCAN would spread it out, and moves with the conduction-band bottom from r²SCAN to HSE06. The level (+3/+2) isn't given: a further electron may well be held like the one before it, but this method can't show how deeply. It isn't known whether the defect can turn negative.", "At a charge of +4, it has 6 O at 1.74 to 1.91 Å. At a charge of +3 the defect has the localised electron. 76% of its orbital is on one Ta. The Ta's 6 bonds to O, of 1.95 to 2.05 Å, lengthen by between 0.00 and 0.13 Å.", "From its element at 0 K, whatever else that would form, it costs 0.85 eV less.", "At a charge of +3 the defect can capture a hole from the valence-band top, which frees 3.75 eV. The atoms then move, by 2.0 amu^½ Å in mass-weighted distance, and give 0.89 eV to phonons, so the emission peaks at 2.86 eV. That relaxation includes its change of −0.08 eV from the first supercell to the larger one in r²SCAN, since that cell changed the two charges' energies unequally. Of the first supercell's 0.97 eV, 0.42 eV is the correction for the cell's size, mostly for the ions' polarisation beyond it. The motion and its forces are only those within the cell. By the forces that set off that motion, the phonons' mean energy is 79 meV, and so the Huang–Rhys factor is 11. That makes the band 0.62 eV wide at half its height in the cold, and 0.65 eV at 300 K. The two states' parabolas cross 2.3 eV up, which is the classical barrier to capture without light. Any error in HSE06's gap passes into these energies. Stiff modes rule the phonons' mean energy, so the Huang–Rhys factor is a lower bound. The hole is taken from its band's edge, though by this method it first traps itself in this crystal, by 0.50 eV, which would lower the zero-phonon line by as much. In our tests of an earlier version of this method in GaN, emission peaks were 0.15 to 0.9 eV too low, or 4 to 26% of its gap.", "These further numbers aren't settled. A state at a charge of +2 isn't counted, since this method can't put a further, loosely held electron on the same footing as the trapped first one. If it is counted, then by r²SCAN's own states, at +4, +2, +1 and 0, without the trapped one, the metastable (+1/0) lies 0.79 eV below the conduction-band bottom, (+4/+2) lies 0.19 eV below the conduction-band bottom and (+2/+1) lies 1.36 eV inside the conduction band.", "Whether a charge more negative than +2 is stable isn't known, since that turns on an energy that this method can't give.", "These numbers aren't settled, and are only for information. With the Fermi level at the valence-band top, the formation energy came out at −4.94 eV or less at a charge of +2, −0.31 eV or less at +1 and 4.40 eV or less at 0. A bound isn't a run's energy, but that of the next charge with a weakly bound carrier added.", "O₂ is taken as no richer than at 1000 K and 1 bar, and all else is at 0 K. With the Fermi level less than 3.30 eV above the valence-band top its energy is below zero, so it would form until it had pushed the Fermi level back.", "The size correction reaches 1.5 eV in the first supercell, so the energy at a charge of +4 is less sure. In such a compound of Ta, HSE06's gap may be too wide as well as too narrow, and the levels' depths err with it. The edges' error also passes into the formation energies of charged states, and of those with a shallow or localised carrier.", "The chemical potentials rest on energies at 0 K in r²SCAN, by our DFT code, of the elements, the host and any competing phases, each relaxed within its symmetry and searched for lower magnetic states in small cells. Those phases were picked from lists of known and predicted crystals by earlier calculations and learned potentials' estimates, so one may have been missed. Unmeasured cells that seem to be only the host with a little of the guest weren't counted."], "on HSE06": ["Our DFT code then relaxed the perfect cell and five of the defect's structures in HSE06, on the same lattice. The perfect cell's atoms moved by up to 0.04 Å, which gained 0.10 eV, and the defect's structures were given the same moves beforehand. The valence-band top and the gap of 4.75 eV are HSE06's by our DFT code for the crystal's own cell, whose atoms were relaxed likewise, but on a k-mesh and with its symmetry kept. That widened the gap by 0.01 eV.", "At each structure's end our DFT code searched for a lower electronic state, with the net spin free. The atoms were held in that search, so it can miss a state that is lower only once they have moved. For the states that count it found none more than 0.03 eV lower.", "With r²SCAN, VASP also relaxed the states that are stable or nearly so in a larger supercell, of 168 atoms whose images lie 12.8 Å apart, and corrected them likewise. That changed their energies by +0.26 eV at +4 and +0.09 eV at +3. HSE06 wasn't run in that cell, and its energies at those charges are given the same changes. A still larger cell might move a level by up to as much again, either way. Any other charge takes the change of the nearest one that was repeated without a trapped carrier. Where its own electron is spread and not trapped, that state takes the change of the one without it.", "As the Fermi level rises through the gap, the defect's charge seems to go from +4 to +3, then +2, then +1, then 0. (+4/+3) lies 3.97 eV above the valence-band top and 0.78 eV below the conduction-band bottom. (+3/+2) isn't settled: at a charge of +2, a further electron may well be held like the one before it, but this method can't show by how much. (+2/+1) isn't settled: at a charge of +2, a further electron may well be held like the one before it, but this method can't show by how much. (+1/0) isn't settled: at a charge of +1, a further electron may well be held like the one before it, but this method can't show by how much. It isn't known whether the defect can turn negative.", "Counting from the valence-band top, the study from r²SCAN's energies, in HSE06's gap of 4.74 eV on r²SCAN's structure, has (+4/+3) at 3.75 eV; (+3/+2) not settled; (+2/+1) not settled; (+1/0) not settled. That study's energy at a charge of +3 isn't plain r²SCAN's, whose self-interaction tends to spread a carrier. The trapped electron's energy is taken from its orbital, as calculated in the same structure without that carrier. Not all of that study's levels are settled.", "At a charge of +3, with one unpaired electron and 71% of the atoms' spin on one Ta, it has 6 O at 1.74 to 1.96 Å. At a charge of +4, it has 6 O at 1.75 to 1.91 Å.", "At a charge of +2 it can rearrange, but the best such structure that was found misses being stable by 0.56 eV where it comes nearest: it has 6 O at 1.73 to 1.88 Å.", "The defect's own relaxation in HSE06 gained 0.04 eV at +4, 0.04 eV at +3, 0.09 eV at +2, 0.04 eV at +1 and 0.04 eV at 0. With self-interaction taken out, the study in r²SCAN traps an electron 0.99 eV from the conduction-band bottom, at a charge of +3. Methods can differ by half an eV or more on such a carrier, even on one structure.", "At a charge of +3 the defect can capture a hole from the valence-band top, which frees 3.97 eV. The atoms then move, by 2.1 amu^½ Å in mass-weighted distance, and give 1.01 eV to phonons, so the emission peaks at 2.96 eV. Of that relaxation, 0.36 eV is the correction for the cell's size, mostly for the ions' polarisation beyond it. The motion and its forces are only those within the cell. By the forces that set off that motion, the phonons' mean energy is 81 meV, and so the Huang–Rhys factor is 12. That makes the band 0.67 eV wide at half its height in the cold, and 0.70 eV at 300 K. The two states' parabolas cross 2.2 eV up, which is the classical barrier to capture without light. Any error in HSE06's gap passes into these energies. Stiff modes rule the phonons' mean energy, so the Huang–Rhys factor is a lower bound. This hybrid's light, as it's calculated here, wasn't checked against measurement.", "These further numbers aren't settled. By HSE06's own states, at +4, +3, +2, +1 and 0, the metastable (+1/0) lies 0.72 eV below the conduction-band bottom, (+3/+2) lies 0.32 eV inside the conduction band and (+2/+1) lies 1.64 eV inside the conduction band.", "In such a compound of Ta, HSE06's gap may be too wide as well as too narrow, and the levels' depths err with it."], "on DD-RSH-CAM": ["Our DFT code then relaxed the perfect cell and five of the defect's structures in DD-RSH-CAM, on the same lattice. The perfect cell's atoms moved by up to 0.07 Å, which gained 0.39 eV, and the defect's structures were given the same moves beforehand. The valence-band top and the gap of 5.64 eV are DD-RSH-CAM's by our DFT code for the crystal's own cell, whose atoms were relaxed likewise, but on a k-mesh and with its symmetry kept. That widened the gap by 0.02 eV. DD-RSH-CAM's share of exact exchange falls from 100% at short range to 19% at long range, which is the inverse of the crystal's electronic permittivity, and is half way between at 0.3 Å. Where a band edge is made of d levels whose shell isn't full, DD-RSH-CAM's gap can be far too wide: by 1 to 3 eV in the monoxides from MnO to NiO (Liu et al., 2020, J. Phys.: Condens. Matter 32, 015502). In our tests it is 0.7 eV too wide in TiO₂, whose shell is empty, and in LiCoO₂, whose cobalt has no moment, it is 6.5 eV where HSE06 gives 4.2.", "At each structure's end our DFT code searched for a lower electronic state, with the net spin free. The atoms were held in that search, so it can miss a state that is lower only once they have moved. For the states that count it found none more than 0.03 eV lower.", "With r²SCAN, VASP also relaxed the states that are stable or nearly so in a larger supercell, of 168 atoms whose images lie 12.8 Å apart, and corrected them likewise. That changed their energies by +0.26 eV at +4 and +0.09 eV at +3. DD-RSH-CAM wasn't run in that cell, and its energies at those charges are given the same changes. A still larger cell might move a level by up to as much again, either way. Any other charge takes the change of the nearest one that was repeated without a trapped carrier. Where its own electron is spread and not trapped, that state takes the change of the one without it.", "As the Fermi level rises through the gap, the defect's charge seems to go from +4 to +3, then +1, then 0. (+4/+3) lies 4.54 eV above the valence-band top and 1.10 eV below the conduction-band bottom. (+3/+1) isn't settled: at a charge of +1, its electron might trap itself in so polar a crystal, and no distortion that would trap it was calculated. (+1/0) isn't settled: at a charge of +1, its electron might trap itself in so polar a crystal, and no distortion that would trap it was calculated. It isn't known whether the defect can turn negative.", "Counting from the valence-band top, the study from r²SCAN's energies, in HSE06's gap of 4.7 eV, has (+4/+3) at 3.75 eV; (+3/+2) not settled; (+2/+1) not settled; (+1/0) not settled. That puts (+4/+3) 0.99 eV below HSE06's conduction-band bottom. That study's energy at a charge of +3 isn't plain r²SCAN's, whose self-interaction tends to spread a carrier. The trapped electron's energy is taken from its orbital, as calculated in the same structure without that carrier. Not all of that study's levels are settled.", "At a charge of +2, it has 6 O at 1.71 to 1.87 Å. At a charge of +3, with one unpaired electron and 75% of the atoms' spin on one Ta, it has 6 O at 1.72 to 1.94 Å. At a charge of +4, it has 6 O at 1.74 to 1.89 Å.", "At a charge of 0 it can rearrange, but the best such structure that was found misses being stable by 0.78 eV where it comes nearest: it has 2 O at 1.59 to 1.68 Å, and one O atom has moved 0.9 Å off its site.", "The defect's own relaxation in DD-RSH-CAM gained 0.15 eV at +4, 0.15 eV at +3, 0.15 eV at +2, 0.13 eV at +1 and 0.10 eV at 0. With self-interaction taken out, the study in r²SCAN traps an electron 0.99 eV from the conduction-band bottom, at a charge of +3. Methods can differ by half an eV or more on such a carrier, even on one structure.", "At a charge of +3 the defect can capture a hole from the valence-band top, which frees 4.54 eV. The atoms then move, by 2.1 amu^½ Å in mass-weighted distance, and give 1.15 eV to phonons, so the emission peaks at 3.39 eV. Of that relaxation, 0.41 eV is the correction for the cell's size, mostly for the ions' polarisation beyond it. The motion and its forces are only those within the cell. By the forces that set off that motion, the phonons' mean energy is 82 meV, and so the Huang–Rhys factor is 14. That makes the band 0.72 eV wide at half its height in the cold, and 0.76 eV at 300 K. The two states' parabolas cross 2.5 eV up, which is the classical barrier to capture without light. Any error in DD-RSH-CAM's gap passes into these energies. Stiff modes rule the phonons' mean energy, so the Huang–Rhys factor is a lower bound. This hybrid's light, as it's calculated here, wasn't checked against measurement.", "These further numbers aren't settled. By DD-RSH-CAM's own states, at +4, +3, +2, +1 and 0, the metastable (+1/0) lies 0.96 eV below the conduction-band bottom, and (+2/+1) lies 1.60 eV inside the conduction band."]}, "run_times": ["HSE06 single point, with a search for lower states, in our DFT code, 2 runs (70 to 71 atoms): 198 to 444 s each on 8 vCPUs (AMD EPYC).", "HSE06 relaxation, with a search for lower states, in our DFT code (70 atoms): 16 s on one H200.", "HSE06 band edges of the host in our DFT code (14 atoms): 24 s on 16 vCPUs (AMD EPYC).", "HSE06 relaxation of the host's own cell in our DFT code (14 atoms): 191 s on 8 vCPUs (Intel Xeon).", "HSE06 band edges of the host in our DFT code (14 atoms): 157 s on 8 vCPUs (Intel Xeon).", "HSE06 relaxation, with a search for lower states, in our DFT code, 5 runs (71 atoms): 933 to 2,281 s each on 8 vCPUs (Intel Xeon).", "DD-RSH-CAM single point, with a search for lower states, in our DFT code, 2 runs (70 to 71 atoms): 311 to 620 s each on 8 vCPUs (AMD EPYC, Intel Xeon).", "DD-RSH-CAM relaxation, with a search for lower states, in our DFT code, 6 runs (70 to 71 atoms): 625 to 2,779 s each on 8 vCPUs (AMD EPYC, Intel Xeon).", "DD-RSH-CAM band edges of the host in our DFT code (14 atoms): 86 s on 16 vCPUs (AMD EPYC).", "DD-RSH-CAM relaxation of the host's own cell in our DFT code (14 atoms): 487 s on 8 vCPUs (Intel Xeon).", "DD-RSH-CAM band edges of the host in our DFT code (14 atoms): 159 s on 8 vCPUs (AMD EPYC).", "HSE06 single point of a reference in our DFT code (2 atoms): 11 s on 8 vCPUs (AMD EPYC).", "r²SCAN single point, with a search for lower states, in our DFT code, 3 runs (70 to 71 atoms): 41 to 55 s each on 8 vCPUs (AMD EPYC).", "r²SCAN single point of a reference in our DFT code (2 atoms): 3 s on 8 vCPUs (AMD EPYC)."]}